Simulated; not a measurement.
{"formula": "SrCe3Ti4O12", "space_group": "Pm", "property": "band gap", "method": {"name": "HSE06, without phonons or spin–orbit coupling", "program": "dft", "known_error": "In our tests on 44 magnetic insulators of 3d metals, HSE06 missed the measured gap, mostly an edge of absorption, by 0.7 eV on average, and was usually too wide."}, "notes": ["The least direct gap is taken within one spin.", "HSE06's band edges were sought on its k-mesh, at points where the ground state's bands lie at or near their edges, and where its own levels pointed to a narrower gap. So a place that symmetry doesn't fix is usually taken from those bands, and is only rough.", "HSE06 can hold up moments and open a false gap in a compound that is really a metal, as many with one d electron or a mixed valence are.", "Coordinates of k are in the reciprocal axes of the conventional cell.", "The remaining notes are on the crystal's structure and ground state.", "r²SCAN+U can choose the wrong magnetic order, or give one to a crystal that really has none."], "caution": "Some of these results are doubtful; see the notes after them.", "values": {"band_gap_eV": 0.47, "gap_type": "indirect", "valence_top_at": "near k = (0.27, 0.5, −0.23)", "conduction_bottom_at": "near k = (0.25, 0.5, 0.28)", "least_direct_gap_eV": 0.55, "least_direct_gap_at": "near k = (0.08, 0.5, −0.27)", "sizes_of_the_largest_moments_within_atomic_spheres_μB": {"Ce": 0.96, "Ti": 0.66}}, "structure": {"cell": {"a": 5.59, "b": 7.844, "c": 5.607, "beta": 90.26}, "sites": [["Sr", "1a", -0.0005, 0, -0.001], ["Ce", "1a", 0.4828, 0, 0.5008], ["Ce", "1b", 0.5018, 0.5, 0.4184], ["Ce", "1b", 0.9879, 0.5, 0.9161], ["Ti", "2c", 0.4931, 0.2471, 0.9619], ["Ti", "2c", 0.9941, 0.2488, 0.4617], ["O", "1a", 0.5547, 0, 0.9513], ["O", "1a", 0.9112, 0, 0.4583], ["O", "1b", 0.0699, 0.5, 0.4712], ["O", "1b", 0.414, 0.5, 0.9808], ["O", "2c", 0.2151, 0.2179, 0.7538], ["O", "2c", 0.2925, 0.2152, 0.2597], ["O", "2c", 0.7036, 0.2926, 0.6738], ["O", "2c", 0.7769, 0.2949, 0.1663]], "relaxed_in": "r²SCAN+U (U = 1 eV on Ce and 1.4 eV on Ti)", "starting_structure": "a guess, made by putting other elements into another crystal's structure, and relaxing or resizing it with learned potentials"}, "ground_state": {"method": "r²SCAN+U", "program": "dft", "energy_above_hull_meV_per_atom": 7, "band_gap_eV": 0.07, "magnetic_order": "ferromagnetic", "kind_of_order_is_decided_in_this_method": false}, "notes_on_the_results": {"notes": ["Both edges belong to the majority spin.", "HSE06's state is the lower of two that were found with the d or f orbitals filled differently, by 7 meV per atom.", "The remaining notes are on the crystal's structure and ground state.", "The magnetic order is undecided, since the lowest states are too close to rank with confidence."]}, "run_times": {"this_property": ["HSE06 single point with band energies, 7 runs (20 atoms, 36 k-points, spin-polarised): from 32 min to 2.5 h (both of those: bands at 15 k-points) on 16 vCPUs (Intel Xeon), summing to 11 h.", "PBEsol+U single point, 2 runs (20 atoms, 12 k-points, spin-polarised): 3.1 to 3.3 min each on 4 vCPUs (Intel Xeon).", "PBEsol+U search for the lowest filling of the orbitals (20 atoms, 12 k-points, spin-polarised, light settings): 18 min on 4 vCPUs (Intel Xeon).", "Together these used 179 vCPU-hours."]}}